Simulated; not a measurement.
{"formula": "SnGe2As4", "space_group": "P-42m", "property": "Bader charges", "method": {"name": "r²SCAN+rVV10, with Bader's analysis of the density", "program": "our DFT code", "known_error": "In our tests on over 100 crystals, our DFT code's and VASP's mean charges of an element differed by 0.01 e in the median, and by about 0.3 e at most, in perchlorates, where our DFT code's match a calculation with all the electrons."}, "notes": ["A Bader charge is not an oxidation state: in a salt it's usually smaller, and in an alloy it also counts how the atoms share the space.", "Our own script averages the atoms' charges, and gives any maximum of the density on a bond between two like atoms of a non-metal or metalloid to those atoms.", "The values leave out spin–orbit coupling."], "caution": "The crystal's structure or ground state is in some doubt; see the notes after the results.", "values": {"mean_charges_e": {"Sn": 0.7, "Ge": 0.41, "As": -0.38}, "mean_basin_volumes_Å3": {"Sn": 24.6, "Ge": 20.1, "As": 26.8}}, "structure": {"cell": {"a": 5.508, "c": 5.667}, "sites": [["Sn", "1a", 0, 0, 0], ["Ge", "2f", 0.5, 0, 0.5], ["As", "4n", 0.2896, 0.2896, 0.2353]], "relaxed_in": "r²SCAN+rVV10", "starting_structure": "a calculated one from the Alexandria database"}, "ground_state": {"method": "r²SCAN+rVV10", "program": "our DFT code", "energy_above_hull_meV_per_atom": 54, "magnetic_order": "none"}, "notes_on_the_results": {"notes": ["The remaining notes are on the crystal's structure and ground state.", "In r²SCAN+rVV10, a gap as narrow as this crystal's is often half the real one, or less."]}, "run_times": {"this_property": ["Our DFT code, r²SCAN+rVV10 single point with Bader charges (7 atoms, 250 k-points): 16 s on 4 vCPUs (AMD EPYC)."]}}